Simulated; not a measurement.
{"formula": "InOBr", "space_group": "Pmmn", "property": "lattice thermal conductivity", "of": {"temperature_K": 600}, "method": {"name": "the phonons' Boltzmann equation with three-phonon, four-phonon and isotope scattering, and wave-like tunnelling between branches, on forces from r²SCAN+rVV10", "program": "The DFT code, phono3py 4.13 and FourPhonon 1.3, with our own scripts for the force constants", "known_error": "In our test of r²SCAN+rVV10 near 300 K on 14 crystals of layers or chains, and none of molecules, it was typically a factor of 1.4 from the measured value, and mostly too high."}, "notes": ["The crystal is taken as perfectly ordered, and any mixing of its elements on one kind of site, as in a solid solution, would usually lower the conductivity, and greatly if their masses differ widely.", "The conductivity is a mean over directions, for the perfect lattice as it is at 0 K, whether or not that survives to this temperature.", "The force constants were fitted to the forces in 156 randomly displaced supercells, with Born charges found by perturbation theory with r²SCAN.", "The strongest bonds set the cubic forces' share, which says little of a loosely held atom.", "The carriers' medians are weighted by the heat that each mode carries, and that of the free path needn't be the product of the other two. These medians follow whichever modes still carry the heat, so more scattering can raise them.", "Branches are counted from the lowest at each wavevector.", "The phonons' mesh has 2,023 wavevectors, and a listed mode's share of the heat is that of all its equivalent wavevectors together. The modes nearest Γ also stand for the longer waves that the mesh misses, so their shares, and those of the lowest frequencies, depend on the mesh. The four-phonon rates are sampled at random, so the lifetime and share of a mode that is scattered mostly that way can be far off.", "Tunnelling between branches is in the conductivity, and is left out of the shares of the heat and of the medians.", "Wavevectors q are in the reciprocal axes of the conventional cell.", "The remaining notes are on the crystal's structure and ground state.", "The gap in r²SCAN+rVV10 is typically 20 to 30% too narrow, by our tests."], "caution": "Some of these results are doubtful; see the notes after them.", "structure": {"origin_choice": 2, "cell": {"a": 3.632, "b": 4.054, "c": 8.655}, "sites": [["In", "2a", 0.25, 0.25, 0.1145], ["O", "2b", 0.25, 0.75, 0.0379], ["Br", "2b", 0.25, 0.75, 0.66]], "relaxed_in": "r²SCAN+rVV10", "starting_structure": "a calculated one from the Materials Project"}, "values": {"conductivity_W_per_m_K": 2.2, "conductivity_by_axis_W_per_m_K": {"a": 3.2, "b": null, "c": null}, "isotopically_pure_conductivity_W_per_m_K": 2.2, "conductivity_in_100_nm_grains_W_per_m_K": 1.8, "frequency_below_which_heat_is_carried_in_100_nm_grains_cm-1": {"50%": 82, "90%": 370}, "percent_of_heat_by_the_lowest_three_branches_in_100_nm_grains": 42, "lattice_thermal_diffusivity_mm2_per_s": 1.2, "isochoric_heat_capacity_MJ_per_m3_K": 1.88, "heat_carriers": {"median_free_path_nm": 5.2, "median_speed_km_per_s": 2.2, "median_lifetime_ps": 2.7, "percent_of_heat_capacity_that_carries_half_the_heat": 3.8}, "frequency_below_which_heat_is_carried_cm-1": {"50%": 64, "90%": 350}, "percent_of_heat_by_frequency_cm-1": {"0 to 50": 45, "50 to 100": 25, "100 to 150": 8, "150 to 200": 7, "200 to 250": 2, "250 to 300": 0, "300 to 350": 3, "350 to 400": 5, "400 to 450": 2, "over 450": 4}, "percent_of_heat_by_branch": {"1": 10, "2": 20, "3": 23, "4": 8, "5": 9, "6": 4, "7 to 18": 26}, "modes_that_carry_the_most_heat": [{"branch": 2, "at": "q = (0, 1/17, 0)", "equivalent_wavevectors": 2, "frequency_cm-1": 13, "speed_km_per_s": 2.7, "lifetime_ps": 250, "percent_of_heat": 4.7}, {"branch": 3, "at": "q = (1/17, 0, 0)", "equivalent_wavevectors": 2, "frequency_cm-1": 26, "speed_km_per_s": 4.8, "lifetime_ps": 56, "percent_of_heat": 3.8}, {"branch": 2, "at": "q = (1/17, 0, 0)", "equivalent_wavevectors": 2, "frequency_cm-1": 15, "speed_km_per_s": 2.6, "lifetime_ps": 120, "percent_of_heat": 2.5}, {"branch": 3, "at": "q = (1/17, 0, 1/7)", "equivalent_wavevectors": 4, "frequency_cm-1": 28, "speed_km_per_s": 4.3, "lifetime_ps": 20, "percent_of_heat": 2.0}, {"branch": 3, "at": "q = (1/17, 1/17, 0)", "equivalent_wavevectors": 4, "frequency_cm-1": 33, "speed_km_per_s": 3.9, "lifetime_ps": 20, "percent_of_heat": 1.5}, {"branch": 3, "at": "q = (0, 1/17, 1/7)", "equivalent_wavevectors": 4, "frequency_cm-1": 24, "speed_km_per_s": 3.8, "lifetime_ps": 18, "percent_of_heat": 1.3}, {"branch": 2, "at": "q = (0, 1/17, 1/7)", "equivalent_wavevectors": 4, "frequency_cm-1": 16, "speed_km_per_s": 2.4, "lifetime_ps": 42, "percent_of_heat": 1.2}, {"branch": 3, "at": "q = (1/17, 1/17, 1/7)", "equivalent_wavevectors": 8, "frequency_cm-1": 35, "speed_km_per_s": 3.7, "lifetime_ps": 10, "percent_of_heat": 1.2}], "heat_capacity_weighted_anharmonic_linewidth_percent_of_frequency": 6.4, "that_linewidth_without_four_phonon_scattering_percent": 3.8, "cubic_forces_at_classical_thermal_displacements_percent_of_harmonic": 24, "four_phonon_percent_of_heat_carrying_phonons_scattering": 29, "tunnelling_percent_of_conductivity": 6}, "ground_state": {"method": "r²SCAN+rVV10", "program": "dft", "energy_above_hull_meV_per_atom": 0, "magnetic_order": "none"}, "notes_on_the_results": {"notes": ["The lowest value by direction isn't settled, since much of it is tunnelling between modes, which this method overestimates across weakly bound layers or chains. So only the highest counts as a value.", "The conductivity would be 68% higher without four-phonon scattering, and 3% lower in the relaxation-time approximation. The rise without four-phonon scattering is more than those collisions' share suggests, partly since it rests on modes with little other scattering, which are sampled coarsely.", "Our own correction for the longest sound waves, which phono3py's mesh samples poorly, gives 9% of the conductivity.", "The grains' walls are taken to scatter every phonon. The conductivity in grains includes 0.13 W/(m K) of tunnelling, which was calculated again with the walls' scattering added to the modes' widths.", "Tunnelling isn't calculated again for the mean values without four-phonon scattering and with one isotope of each element, but is held at 0.13 W/(m K).", "By the fitted force constants, the lowest optical mode at Γ is 50 cm⁻¹, moving the atoms mostly along b, with 100% of its kinetic energy on Br; and the lowest mode of the waves that double the cell, at q = (0, 0, 1/2), is 20 cm⁻¹, moving the atoms mostly along b, with 66% of its kinetic energy on In and 25% on Br. Under 40 cm⁻¹ the fit can be off by tens of cm⁻¹, and can hide a weak instability. A mode can be low because its atoms are heavy, so these shares needn't show which atom is held most loosely.", "At 600 K its phonons are strongly damped. Heat then also shifts their frequencies, which is left out, and can change the value by a third or more.", "A separate calculation of its harmonic spectrum, by frozen waves, found no imaginary mode at its own wavevectors."]}, "run_times": {"this_property": ["Drawing of randomly displaced supercells: 1 s on 4 vCPUs (AMD EPYC).", "r²SCAN+rVV10 single point, 158 runs: from 6 s (18 atoms, 8 k-points) to 22 s (30 atoms, 8 k-points) on 4 vCPUs (AMD EPYC), summing to 35 min.", "r²SCAN+rVV10 single point, 2 runs (30 atoms, 10 k-points): 9 to 12 s each on 16 vCPUs (AMD EPYC).", "r²SCAN DFPT permittivity and Born charges with their ground state (6 atoms, 120 k-points, further k-points of its own for the field's response): 23 s on 4 vCPUs (AMD EPYC).", "phono3py and FourPhonon, phonon Boltzmann transport with three-phonon scattering and randomly sampled four-phonon processes, after a fit of force constants to given forces (6 atoms, 2,023 three-phonon q-points): 4.2 min on 16 vCPUs (AMD EPYC).", "Together these used 3.6 vCPU-hours."]}}